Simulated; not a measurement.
{"formula": "Y5TaN6", "space_group": "C2/m", "property": "relaxed structure and formation energy", "method": {"name": "r²SCAN", "program": "dft", "known_error": "On compounds other than oxides and halides in our tests, it missed measured formation enthalpies by 0.06 eV per atom and volumes by 1.6% on average. Its competing phases and elements may have used one too. Put on one zero, their energies agreed within 0.13 meV per atom in nine of ten, but about one magnetic run in fifty ended in another state."}, "notes": ["A learned potential took the relaxation's first steps, and DFT finished it. No distortion of lower symmetry was looked for, except any that an order of spins or orbitals brings, so the crystal may be unstable against one.", "The values with spin–orbit coupling rest on a further run, with no atom moved. All the others leave it out.", "The hull is built from a list of measured and predicted phases of these elements, in the same method. Most of those were relaxed by a learned potential and then loosely by DFT, which in a few left the potential's cell as it was.", "In our tests the cohesive energies of 22 transition metals missed by 0.4 eV per atom on average, and a compound carries its elements' errors in proportion.", "The states at the Fermi level are averaged over about 0.1 eV.", "A label such as Y1 counts that element's sites, in the structure's order.", "The formation energy is relative to hcp Y (ferromagnetic in r²SCAN, unlike the real metal; the moments lower it by about 40 meV per atom), bcc Ta and N₂ molecules.", "Our list of phases has no other structure of this formula, so none was compared."], "values": {"formation_energy_eV_per_atom": -1.83, "energy_above_hull_meV_per_atom": 29, "cohesive_energy_eV_per_atom": 6.6, "band_gap_eV": 0.0, "states_at_fermi_level_per_eV_per_atom": 0.19, "unenhanced_sommerfeld_coefficient_mJ_per_K2_per_mol_of_atoms": 0.45, "density_g_per_cm3": 7.2, "volume_Å3_per_atom": 13.64, "magnetic_order": "none", "formation_energy_with_spin_orbit_eV_per_atom": -1.828, "band_gap_with_spin_orbit_eV": 0.0, "states_at_fermi_level_with_spin_orbit_per_eV_per_atom": 0.19, "dimensions_of_bonding": 3, "is_polar": false, "nearest_neighbours_Å": {"Ta–N": 2.22, "Y–N": 2.38}, "neighbours": {"Y1": "6 N (4 at 2.39 and 2 at 2.55 Å), 10 Y at 3.38 Å and 2 Ta at 3.38 Å [YN₆ octahedron, angles 82 to 98°]", "Y2": "6 N (2 at 2.38, 2 at 2.39 and 2 at 2.56 Å), 10 Y (1 at 3.37 and 9 at 3.38 Å) and 2 Ta at 3.38 Å [YN₆ octahedron, angles 82 to 94°]", "Y3": "6 N (4 at 2.40 and 2 at 2.41 Å), 9 Y at 3.38 Å and 3 Ta at 3.38 Å [YN₆ octahedron, angles 82 to 94°]", "Ta": "6 N (4 at 2.22 and 2 at 2.23 Å) and 12 Y at 3.38 Å [TaN₆ octahedron]", "N1": "1 Ta at 2.23 Å and 5 Y (2 at 2.38, 2 at 2.41 and 1 at 2.55 Å)", "N2": "1 Ta at 2.22 Å and 5 Y (2 at 2.39, 2 at 2.40 and 1 at 2.56 Å)"}, "lowest_mixture_of_other_formulas": [{"formula": "YN", "space_group": "Fm-3m", "share_of_atoms": 0.833, "formation_energy_eV_per_atom": -1.959, "structure_is_from": "the Materials Project"}, {"formula": "TaN", "space_group": "P-62m", "share_of_atoms": 0.167, "formation_energy_eV_per_atom": -1.359, "structure_is_from": "the Materials Project"}], "energy_above_that_mixture_meV_per_atom": 29}, "structure": {"cell": {"a": 5.857, "b": 10.136, "c": 5.85, "beta": 109.49}, "sites": [["Y", "2a", 0, 0, 0], ["Y", "4g", 0, 0.3337, 0], ["Y", "4h", 0, 0.1667, 0.5], ["Ta", "2d", 0, 0.5, 0.5], ["N", "4i", 0.2692, 0, 0.7361], ["N", "8j", 0.2327, 0.3455, 0.7338]], "relaxed_in": "r²SCAN", "before_relaxation": {"source": "a guess, made by putting other elements into a known structure and scaling its cell", "space_group": "C2/m", "cell": {"a": 5.868, "b": 10.159, "c": 5.864, "beta": 109.48}, "sites": [["Y", "2a", 0, 0, 0], ["Y", "4g", 0, 0.3317, 0], ["Y", "4h", 0, 0.1664, 0.5], ["Ta", "2d", 0, 0.5, 0.5], ["N", "4i", 0.2607, 0, 0.7406], ["N", "8j", 0.2417, 0.3398, 0.7441]]}}, "notes_on_the_results": {"notes": ["No lower state came from starting with parallel spins."]}, "run_times": {"relaxation_and_ground_state": ["The learned potential PET-MAD, first guess at the structure, which DFT may not use (12 atoms): 17 s on 4 vCPUs (Intel Xeon).", "r²SCAN single point, 2 runs (12 atoms): 8 s (6×6×6 k-mesh, light settings) and 16 s (4×4×4 k-mesh, spin-polarised) on 4 vCPUs (AMD EPYC).", "r²SCAN single point, 3 runs (12 atoms): from 8 s to 8 s (both of those: 6×6×6 k-mesh, spin-polarised, light settings) on 16 vCPUs (AMD EPYC), summing to 24 s.", "r²SCAN relaxation, 2 runs (12 atoms): 11 s (294 k-points, 5 steps) and 12 s (576 k-points, 3 steps) on 16 vCPUs (AMD EPYC).", "r²SCAN single point with band energies (12 atoms, 288 k-points, bands at 402 k-points): 11 s on 16 vCPUs (AMD EPYC).", "r²SCAN single point with density of states (12 atoms, 5×5×5 k-mesh, 10×10×10 k-mesh for the density of states): 9 s on 16 vCPUs (AMD EPYC).", "r²SCAN+SOC single point with density of states (12 atoms, 5×5×5 k-mesh, 10×10×10 k-mesh for the density of states): 34 s on 16 vCPUs (AMD EPYC).", "Together these used 30 vCPU-minutes."]}}